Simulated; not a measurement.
{"formula": "C9H21P", "space_group": "P-1", "property": "point defect", "of": {"defect": "Si on C's site", "site": ["C", "2i", 0.2385, 0.5419, 0.8469]}, "method": {"name": "r²SCAN+rVV10 supercell at one k-point, searched from several starting structures in PBEsol, corrected for its size, and set against HSE06's band edges", "program": "VASP 6.6.1, with our DFT code for the band edges and the permittivity, and pydefect 0.10.1 for the correction"}, "notes": ["An electron that might trap itself beside it wasn't sought. Only the nearest neighbours are listed, so longer bonds may be left out.", "The remaining notes are on the crystal's structure and ground state.", "In a crystal of molecules, the gap in r²SCAN+rVV10 was typically 35 to 45% narrower than by G₀W₀ in our tests."], "caution": "Some of these results are doubtful; see the notes after them.", "structure": {"cell": {"a": 5.468, "b": 7.825, "c": 11.693, "alpha": 95.89, "beta": 94.71, "gamma": 93.36}, "sites": [["C", "2i", 0.0079, 0.0949, 0.2414], ["C", "2i", 0.0288, 0.5384, 0.7519], ["C", "2i", 0.2216, 0.3258, 0.4367], ["C", "2i", 0.2255, 0.3823, 0.9109], ["C", "2i", 0.2385, 0.5419, 0.8469], ["C", "2i", 0.2491, 0.1015, 0.1844], ["C", "2i", 0.2559, 0.1855, 0.517], ["C", "2i", 0.2821, 0.9336, 0.1106], ["C", "2i", 0.4727, 0.2291, 0.6078], ["H", "2i", -0.0003, -0.0153, 0.2921], ["H", "2i", 0.0269, 0.4191, 0.6936], ["H", "2i", 0.0557, 0.3728, 0.9535], ["H", "2i", 0.0864, 0.1637, 0.559], ["H", "2i", 0.1484, 0.9298, 0.8245], ["H", "2i", 0.1494, 0.4636, 0.2112], ["H", "2i", 0.1392, 0.9101, 0.0386], ["H", "2i", 0.2057, 0.4498, 0.4879], ["H", "2i", 0.2356, 0.6579, 0.9078], ["H", "2i", 0.228, 0.2658, 0.8509], ["H", "2i", 0.2549, 0.2079, 0.1305], ["H", "2i", 0.2826, 0.0634, 0.4665], ["H", "2i", 0.2698, 0.8238, 0.161], ["H", "2i", 0.3798, 0.3826, 0.9764], ["H", "2i", 0.3843, 0.3419, 0.389], ["H", "2i", 0.4041, 0.129, 0.2505], ["H", "2i", 0.4146, 0.5532, 0.8088], ["H", "2i", 0.3564, 0.7546, 0.4335], ["H", "2i", 0.4604, 0.9352, 0.0749], ["H", "2i", 0.4501, 0.3495, 0.661], ["H", "2i", 0.4913, 0.1272, 0.6645], ["P", "2i", 0.0636, 0.7163, 0.6607]], "relaxed_in": "r²SCAN+rVV10", "starting_structure": "a measured one from the Crystallography Open Database"}, "values": {"stable_charges": null, "transition_levels": null, "formation_energy_with_fermi_level_at_valence_band_top_eV": null, "formation_energy_with_fermi_level_in_mid_gap_eV": null}, "ground_state": {"method": "r²SCAN+rVV10", "program": "our DFT code", "energy_above_hull_meV_per_atom": 45, "magnetic_order": "none"}, "notes_on_the_results": {"notes": ["Charges from +2 to −2 were calculated, in a supercell of 124 atoms whose images lie 9.3 Å apart. There, at one mean-value k-point, away from Γ, VASP relaxed 16 defect structures with PBEsol, and then, with r²SCAN+rVV10, the best at each charge that the defect held. A relaxation stops, often at its first step in the second functional, once it is predicted to gain under 4 meV more in the first or 8 meV in the second, and that gain is counted. One that runs out of steps may have up to 50 meV left. The size correction (after Kumagai and Oba) uses a static permittivity of 2.5 to 2.7 by axis. Of three sites it is on the one that is lowest at a charge of 0, by 0.25 and 0.63 eV in PBEsol. Its other charges were started only there, and on another site its levels may differ. Of the nine sites that C has, only three were calculated.", "The band edges are HSE06's, by our DFT code, 5.6 eV apart. Aligned by the mean electrostatic potential, HSE06's valence-band top lies 0.46 eV below r²SCAN+rVV10's, and its conduction-band bottom 0.41 eV above r²SCAN+rVV10's, whose gap is 4.75 eV with the supercell's settings. Unless it is said below, a deep level stays put while those edges move, so its depth changes by that edge's shift.", "The defect's levels aren't settled, since at a charge of −2 the whole cell rearranged. Started from the same rearrangement, the perfect supercell gains nothing that matters in PBEsol, so the rearrangement is the defect's own, and reaches too far for this cell.", "The study goes on without counting those runs of the defect, so none of the numbers below is settled. That leaves no calculated state at a charge of −2, though one there may be stable. It may lie far lower, so any formation energy below may be far too high, and any charge beyond those that were calculated is a guess. The states that are counted give no level in the gap.", "At a charge of 0, it has 2 H at 1.48 Å, where C had 2 H at 1.10 Å.", "Formation energy, not settled: 1.05 eV with the Fermi level in mid-gap (1.05 eV at the valence-band top and 1.05 eV at the conduction-band bottom), with chemical potentials, counted from the elements at 0 K, of −0.65 eV for Si and 0.00 eV for C, in equilibrium with elemental C, solid CH₄ from the Materials Project and solid SiC from the Materials Project. By these energies the crystal can't form from H₂ at 1000 K and 1 bar (−0.71 eV for H), so, of the growths that its competing phases allow, the one that needs the least of that gas is taken, whether or not it is the best. These energies put the crystal 45 meV per atom above its competing phases of other formulas, so it is taken as level with them, which narrows the chemical potentials' range or fixes them.", "At a charge of −2 at least one starting structure didn't settle, or rearranged the whole cell, and is left out.", "These further numbers aren't settled. A state at a charge of −2 isn't counted, since the whole cell rearranged. If it is counted, then by r²SCAN+rVV10's own states, at 0, −1 and −2, the uncounted state at a charge of −2 misses being stable by 0.64 eV.", "The remaining notes are on the crystal's structure and ground state.", "Its volume ends 7% smaller than in the measured structure from which it began. The calculation leaves out thermal and zero-point expansion."], "on_the_method": {"known_error": "This sort of defect wasn't checked systematically, but donors' levels deeper than 0.1 eV were 0.4 eV from measured ones on average, and anion vacancies' 0.6 eV; formation energies were 0.5 eV off for Schottky and Frenkel pairs, nearly all in halides, and a like calculation of neutral oxygen vacancies was 0.8 eV off."}}, "run_times": {"this_property": ["Our DFT code, r²SCAN single point, 2 runs (62 atoms): 4 s (20 k-points) and 12 s (80 k-points) on 16 vCPUs (AMD EPYC).", "Our DFT code, r²SCAN single point with band energies, 4 runs (62 atoms): from 7 s (50 k-points, bands at 4 k-points) to 16 s (20 k-points, bands at 107 k-points) on 16 vCPUs (AMD EPYC), summing to 45 s.", "Our DFT code, HSE06 single point with band energies (62 atoms, 12 k-points, bands at 3 k-points): 3.7 min on 16 vCPUs (Intel Xeon).", "Our DFT code, r²SCAN DFPT Γ-point phonons, permittivity and Born charges with their ground state (62 atoms, 20 k-points, further k-points of its own for the field's response): 2.5 min on 16 vCPUs (Intel Xeon).", "pydefect, finite-size charge corrections, 13 runs: 2 to 3 s each on 4 vCPUs (AMD EPYC), summing to 33 s.", "Its runs, timed or not, include those on the perfect crystal, and any on an element, but not those behind its hull of competing phases."]}}